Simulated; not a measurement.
{"material": "amorphous As₄₉Ge₂₁Te₂₀S₁₀", "family": "infrared chalcogenide glasses", "design": {"base": "As", "second": "Te", "second_percent": 20, "third": "Ge", "third_percent": 21, "fourth": "S", "fourth_percent": 10}, "nominal_atomic_percent": {"As": 49.0, "Ge": 21.0, "S": 10.0, "Te": 20.0}, "method": "A learned potential (a NEP) cooled 6 melts of about 100 atoms (starting temperature 1200 K) at 0.7 K/ps, under 0.3 GPa, and another, PET-MAD, annealed them. r²SCAN+rVV10 then relaxed each glass's atoms and volume at 0 K. The melts were cooled under a load, which was chosen to bring six trial glasses near their measured densities. So fast a quench leaves more disorder than a real glass has, and the composition may really crystallise or unmix. The cells were relaxed in r²SCAN+rVV10 at one k-point, without spin, first by VASP and then more tightly by our DFT code, which moved a cell's atoms by up to 1.17 Å. The density, the neighbours, the spectrum and HSE06's levels are our DFT code's, of the cells as it left them. The moduli, the formation energy and any dielectric constant are VASP's, of the cells as VASP had left them. A cell counts as relaxed if no force is over 0.15 eV/Å. A learned potential proposes how the ions follow a strain or a field, and directions in which it slides are pinned. That can leave one cell's modulus a fifth too high. The moduli are Voigt's averages, an upper bound. Neighbours are counted within 0.4 Å of the sum of their covalent radii but not across four-membered rings, and their means are over the atoms. The mean bond length averages each kind of bond's median. The formation energy is from the elements' crystals and molecules, whose runs had their own cutoff and k-meshes, with no correction. The electrons' responses are plain r²SCAN's. The spectrum is our DFT code's, of independent electrons on a 2×2×2 mesh, with the empty bands raised by HSE06's shift. Tauc's line is fitted where α is 100,000 to 400,000 per cm. The index is at 1550 nm, from that spectrum alone. The index leaves out the defects' absorption, below the Tauc gap or under 0.25 eV in r²SCAN. From that cut up to the foot of the range of Tauc's fit, or to 0.2 eV above the cut if that is higher, ε₂ is capped by a curve of Tauc's form, (1 − cut/E)², which is scaled to meet the spectrum there, so that ε₂ falls to zero with no step. That shape is a choice. The index's standard error holds the cut and the cap still. A nearly gapless cell's index can be a fifth from the others'. The gap between a cell's HSE06 levels is left out where its gap at Γ in r²SCAN+rVV10 is under 0.25 eV, as such a cell may have a lower state with spin. In plain r²SCAN the mean gap of the cells whose HSE06 gaps are given is 0.55 eV at Γ, but 0.38 eV on the spectrum's mesh, so a gap at Γ can overstate a cell's band gap.", "check_against_measurements": {"summary": "Against measurements on chalcogenide films and glasses, this method's mean error, and its root-mean-square error in a change, were: density 3% low and 4% (32 cases, and 1 with no value); Young's modulus 14% low and 20% (32 cases); index 7% high and 11% (18 cases); dielectric constant κ 4% high and 24% (8 cases, and 2 with no value); Tauc gap 22% low and 29% (27 cases). Over amorphous materials of all sorts, they were 1% high and 2% for 50 bond lengths, and 1% high and 13% for 53 coordination numbers. Between like materials the Tauc gap did no better than predicting no change. There were too few cases to judge dielectric constant κ. No formation energy or thermal conductivity was compared. The check didn't have the cap on the spectrum, or our DFT code's relaxation, spectra and levels, so the errors with those are untested.", "properties": {"density": {"bar": "met", "least_change_taken_as_resolved": "10%"}, "Young's modulus": {"bar": "missed, with an error in a change of 20%, against a bar of 13% and 44% for predicting no change", "least_change_taken_as_resolved": "22%"}, "refractive index": {"bar": "missed, with an error in a change of 11%, against a bar of 3.5% and 22% for predicting no change", "least_change_taken_as_resolved": "13%"}, "mean bond length": {"bar": "missed, with an error in a change of 2.7% among films, against a bar of 2% and 22% for predicting no change", "least_change_taken_as_resolved": "4%"}, "mean coordination number": {"bar": "missed, with an error in a change of 13% (15% among films), against a bar of 10% and 69% for predicting no change", "least_change_taken_as_resolved": "17%"}}, "failed": {"Tauc gap, between like materials": "an error in a change of 29%, against a bar of 9% and 24% for predicting no change"}}, "density_g_per_cm3": {"mean": 4.835, "standard_error": 0.036, "cells": 6}, "youngs_modulus_gpa": null, "refractive_index": {"mean": 3.85, "standard_error": 0.066, "cells": 6}, "tauc_gap_ev": {"mean": 0.783, "standard_error": 0.065, "cells": 6}, "mean_coordination": {"mean": 2.917, "standard_error": 0.007, "cells": 6}, "mean_bond_length_angstrom": {"mean": 2.495, "standard_error": 0.002, "cells": 6}, "formation_energy_ev_per_atom": {"mean": 0.044, "standard_error": 0.002, "cells": 6}, "reuss_lower_bound_on_youngs_modulus_gpa": null, "neighbours": {"As": {"As": {"number": 1.898, "median_distance_angstrom": 2.487}, "Ge": {"number": 0.738, "median_distance_angstrom": 2.48}, "S": {"number": 0.058, "median_distance_angstrom": 2.262}, "Te": {"number": 0.333, "median_distance_angstrom": 2.643}}, "Ge": {"As": {"number": 1.722, "median_distance_angstrom": 2.48}, "Ge": {"number": 0.19, "median_distance_angstrom": 2.522}, "S": {"number": 0.849, "median_distance_angstrom": 2.266}, "Te": {"number": 1.111, "median_distance_angstrom": 2.623}}, "S": {"As": {"number": 0.283, "median_distance_angstrom": 2.262}, "Ge": {"number": 1.783, "median_distance_angstrom": 2.266}}, "Te": {"As": {"number": 0.817, "median_distance_angstrom": 2.643}, "Ge": {"number": 1.167, "median_distance_angstrom": 2.623}, "Te": {"number": 0.083, "median_distance_angstrom": 2.773}}}, "spectrum": {"note": "Near and below the gap it includes the defect states that so fast a quench leaves. There one cell's transition can dominate, and so coarse a mesh can exaggerate it.", "photon_energy_ev": [0.3, 0.8, 1.3, 1.8, 2.3, 2.8, 3.3, 3.8], "epsilon_2": [0.0, 1.581, 5.049, 8.1, 10.858, 12.272, 13.039, 13.368]}, "each_cells_hse06_gap_between_levels_at_gamma_ev": [null, 0.784, 0.78, 0.772, 0.939, 0.806], "hse06_shift_of_the_spectrum_ev": 0.332, "each_cells_refractive_index": [3.734, 3.878, 3.826, 4.139, 3.7, 3.806], "notes_on_the_results": {"why_null": "Values of youngs_modulus_gpa and reuss_lower_bound_on_youngs_modulus_gpa that aren't known to be sound are left out.", "remarks": ["Cell 1 gave no response to a field. As VASP had left it, its ε∞ was very uneven or far too large, as a level in the gap can make it, and is left out.", "Cell 2 gave no response to a field. As VASP had left it, its gap in r²SCAN is under 0.25 eV on the spectrum's finer mesh, which is too narrow for a finite field, and its response is left out.", "Cell 3 gave no response to a field. As VASP had left it, its gap in r²SCAN is under 0.25 eV, which is too narrow for a finite field.", "HSE06's highest filled and lowest empty levels at Γ may be a defect's.", "HSE06's shift is how much further apart it puts the six levels on each side of the gap, on average, than r²SCAN does.", "Tauc's line is fitted to the cells' mean r²SCAN spectrum of independent electrons, raised by HSE06's shift, where α is 100,000 to 400,000 cm⁻¹.", "The cells that have a spectrum have a mean density of 4.835 g/cm³.", "These cells' mean spectrum absorbs at the index's wavelength (α is about 20,000 cm⁻¹, before any cap), so that figure is the real part.", "The index depends on the place and the shape of its cut. With a linear ramp from 0.2 eV below the cut to 0.2 eV above it, in place of the cap, it would be 3.933."]}, "run_times": ["melt and quench on a learned NEP in LAMMPS, and an anneal on PET-MAD-S 1.6, 6 runs (99 to 101 atoms): 818 to 894 s each on 4 vCPUs (Intel Xeon).", "r²SCAN+rVV10 relaxation in our DFT code, 6 runs (99 to 101 atoms): 76 to 259 s each on 8 vCPUs (AMD EPYC).", "r²SCAN optical spectrum and HSE06 levels in our DFT code, 6 runs (99 to 101 atoms): 91 to 399 s each on 16 vCPUs (AMD EPYC, Intel Xeon)."]}